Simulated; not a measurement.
{"formula": "WMn2B4", "space_group": "Immm", "property": "magnetic ground state among collinear orders", "method": {"name": "r²SCAN", "program": "dft", "known_error": "On metals of V to Ni other than oxides and halides in our tests, it told rightly whether a magnet has a net moment or is an antiferromagnet in 82 of 96, made strong magnets' net moments 14% too large on average, and gave moments to 13 of 22 that have no magnetic order."}, "notes": ["The moments are spins alone, and a site's is that within a sphere whose radius is about 0.4 of its atom's shortest bond.", "A label such as B2 counts that element's sites, in the structure's order.", "The values with spin–orbit coupling rest on a further run, with no atom moved and the spins started along c. All the others leave it out.", "Moments that are too large can reverse the polarisation's sign, as they do in iron.", "In our tests r²SCAN made most magnetic metals' net moments too large, a few by over half. A weak moment can be several times too large, and even a large one may not be real."], "caution": "Some of these results are doubtful; see the notes after them.", "values": {"magnetic_order": "ferromagnetic", "kind_of_order_is_decided_in_this_method": true, "net_moment_μB_per_formula_unit": 4.19, "magnetisation_T": 0.82, "site_moments_μB": {"W": -0.06, "Mn": 2.16, "B2": -0.07}, "spin_polarisation_at_fermi_level_percent": -29, "with_spin_orbit": {"sizes_of_spin_moments_μB": {"Mn": 2.17}, "net_spin_moment_μB_per_formula_unit": 4.21}, "without_it_on_the_same_k_points": {"sizes_of_spin_moments_μB": {"Mn": 2.17}, "net_spin_moment_μB_per_formula_unit": 4.21}, "list_of_orders": [{"order": "parallel spins", "energy_meV_per_magnetic_atom": 0}, {"order": "spins opposed in none of the Mn–Mn pairs at 2.70 Å and all at 4.80 Å", "energy_meV_per_magnetic_atom": 25}, {"order": "spins opposed in 1/4 of the Mn–Mn pairs at 2.70 Å and half at 4.80 Å", "energy_meV_per_magnetic_atom": 92}, {"order": "spins opposed in half of the Mn–Mn pairs at 2.70 Å and none at 4.80 Å", "energy_meV_per_magnetic_atom": 131}, {"order": "spins opposed in all of the Mn–Mn pairs at 2.70 Å and none at 4.80 Å", "energy_meV_per_magnetic_atom": 141}]}, "structure": {"cell": {"a": 3.008, "b": 3.087, "c": 12.867}, "sites": [["W", "2a", 0, 0, 0], ["Mn", "4j", 0.5, 0, 0.1866], ["B", "4i", 0, 0, 0.4288], ["B", "4j", 0.5, 0, 0.3539]], "relaxed_in": "r²SCAN", "starting_structure": "a calculated one from the Materials Project"}, "ground_state": {"method": "r²SCAN", "program": "dft", "energy_above_hull_meV_per_atom": 37}, "notes_on_the_results": {"notes": ["By their coarse meshes of k-points, the list's energies can be several meV off.", "The polarisation is averaged over about 0.1 eV, and is negative since it favours the minority spin.", "This is the lowest state found from 17 collinear starts. The list's distances and energies, per Mn, are from rougher runs with fewer k-points, on the structure relaxed from parallel spins. With the two compared states relaxed and with the full k-points, the best other state lies 19.5 meV per Mn higher. The list leaves out further states, from +171 up."]}}